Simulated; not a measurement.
{"formula": "V2O3", "space_group": "Iba2", "property": "surface energy and band edges", "of": {"face": "(0 1 1)", "terminations": ["VO2, with V2O2 at 0.16 Å beneath it as cut", "O, with VO at 0.09 Å, O at 0.20 Å and 2 V at 0.30 Å beneath it as cut"]}, "method": {"name": "r²SCAN+U (U = 1 eV on V) on a slab, with HSE06 for the band edges that are marked so", "program": "dft", "known_error": "Magnets with a gap are untested, and on ten faces of other crystals ionisation energies were on average 0.8 eV too low in r²SCAN and 0.4 eV off in HSE06, and up to 1.7 and 1.1 too low. No slab in those tests had a U."}, "notes": ["The slab was started in the crystal's magnetic order, and no other was tried at the face.", "The band edges are the crystal's own, and leave out the face's states in the gap, which either side may hold.", "The moments are sizes, for each element's outermost atoms, however deep those lie. Each is within a sphere whose radius is about 0.4 of its atom's shortest bond, so a change in that bond at the face changes the value by that alone.", "The cut breaks 19.2 V–O (1.97 to 2.12 Å) bonds per nm², for the two new faces together.", "The slab's two sides differ, so its energy and stress are their means, and any pair of numbers is in the order of the terminations.", "The slab is bare and stoichiometric. A learned potential (PET-OMat) chose its cut and starting positions, from which r²SCAN+U relaxed it, with its middle held. A reconstruction may have been missed.", "The remaining notes are on the crystal's structure and ground state.", "The crystal's structure is within 0.1 Å of space group Ibca.", "In our tests on oxides, the gap in r²SCAN with a U missed measured ones by 0.5 eV on average, and was about as often too wide as too narrow.", "r²SCAN+U can choose the wrong magnetic order, or give one to a crystal that really has none.", "With a U, an order of the d orbitals can distort a crystal far more than it really does."], "caution": "Some of these results are doubtful; see the notes after them.", "structure": {"cell": {"a": 9.404, "b": 9.488, "c": 9.328}, "sites": [["V", "4a", 0, 0, 0], ["V", "4b", 0, 0.5, 0.0611], ["V", "8c", 0.0017, 0.2492, 0.2802], ["V", "8c", 0.2168, 0.2499, 0.0297], ["V", "8c", 0.2489, 0.4688, 0.7807], ["O", "8c", 0.0931, 0.3915, 0.9057], ["O", "8c", 0.0944, 0.1076, 0.154], ["O", "8c", 0.1318, 0.3501, 0.6345], ["O", "8c", 0.1328, 0.1482, 0.4271], ["O", "8c", 0.1401, 0.1211, 0.8761], ["O", "8c", 0.1408, 0.3791, 0.1835]], "relaxed_in": "r²SCAN+U (U = 1 eV on V)", "starting_structure": "a calculated one from the Materials Project", "slab": {"atoms": 120, "thickness_A": 20.0, "surface_cell": {"a": 8.15, "b": 8.15, "gamma": 109.5}}}, "values": {"mean_surface_energy_J_per_m2": 1.42, "ionisation_energy_eV": [4.33, 4.26], "electron_affinity_eV": [3.41, 3.34], "ionisation_energy_hse06_eV": [5.13, 5.07], "electron_affinity_hse06_eV": [2.79, 2.73], "filled_surface_states_above_valence_top_eV": 0.21, "mean_tensile_surface_stress_averaged_over_directions_N_per_m": 1.2, "outer_atoms_move_out_from_slab_middle_A": [{"V": -0.29, "O": -0.02}, {"O": -0.06}], "moment_within_spheres_of_topmost_atoms_μB": [{"V": 1.32}, {"V": 1.39}], "their_moment_within_spheres_in_the_crystal_μB": [{"V": 1.52}, {"V": 1.51}]}, "ground_state": {"method": "r²SCAN+U", "program": "dft", "energy_above_hull_meV_per_atom": 0, "magnetic_order": "antiferromagnetic", "kind_of_order_is_decided_in_this_method": false}, "notes_on_the_results": {"notes": ["In HSE06 the crystal and the slab may have their open shells in different states, so its band edges are less sure.", "In the slab's middle, the orbitals that have a U started from the crystal's own filling. Near its faces they went on from a thinner slab's, which had started from that too. The free atoms were slightly shaken. Some or all of the outer V ions ended in another filling than the crystal's. The outer ions' other fillings weren't searched, and one may lie lower.", "Another cut of this face gives 1.43 J/m², as the mean of its two sides.", "The remaining notes are on the crystal's structure and ground state.", "The crystal's relaxation began in space group Ia-3 with 40 atoms in the primitive cell, and didn't keep that symmetry.", "The magnetic order is undecided, since the lowest states are too close to rank with confidence."]}, "run_times": {"this_property": ["The learned potential PET-OMat, first guess at the structure, which DFT may not use (40 atoms): 11 s on 4 vCPUs (Intel Xeon).", "The learned potential PET-OMat, screening and relaxations of candidate slabs, 4 runs: from 72 s (at most 96 atoms, 1 face) to 6.3 min (at most 200 atoms, 10 faces) on 16 vCPUs (Intel Xeon), summing to 11 min.", "r²SCAN+U relaxation in a fixed cell, 10 runs (spin-polarised): from 2.8 min (40 atoms, 96 k-points, 6 steps) to 24 min (120 atoms, 9 k-points, cell with vacuum, 10 steps) on 16 vCPUs, summing to 1.9 h.", "r²SCAN+U relaxation in a fixed cell (240 atoms, 4 k-points, spin-polarised, cell with vacuum, 6 steps): 26 min on 32 vCPUs (Intel Xeon).", "r²SCAN+U single point, 16 runs (spin-polarised): from 52 s (80 atoms, 4 k-points, cell with vacuum) to 28 min (120 atoms, 16 k-points, cell with vacuum) on 16 vCPUs, summing to 1.9 h.", "r²SCAN+U single point (240 atoms, 9 k-points, spin-polarised, cell with vacuum): 9.5 min on 32 vCPUs (Intel Xeon).", "r²SCAN+U single point with band energies (240 atoms, 9 k-points, bands at 14 k-points, spin-polarised, cell with vacuum): 25 min on 32 vCPUs (Intel Xeon).", "r²SCAN+U single point with band energies, 5 runs (spin-polarised): from 16 s (40 atoms, 3×3×3 k-mesh, bands at 1 k-point) to 14 min (120 atoms, 16 k-points, bands at 20 k-points, cell with vacuum) on 16 vCPUs, summing to 40 min.", "HSE06 single point with band energies (40 atoms, 3×3×3 k-mesh, bands at 3 k-points, spin-polarised): 2.7 min on 32 vCPUs (AMD EPYC).", "HSE06 single point, with its SCF unconverged, 3 runs (80 atoms, 4 k-points, spin-polarised, cell with vacuum): 8.3 to 12 min each on 32 vCPUs, summing to 31 min.", "HSE06 single point, 3 runs (80 atoms, 4 k-points, spin-polarised, cell with vacuum): 2.8 to 6.2 h each on 32 vCPUs (Intel Xeon), summing to 15 h.", "Together these used 609 vCPU-hours.", "These runs were for 4 cuts of its faces together."]}}